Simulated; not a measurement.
{"formula": "C24H32Cl4N8O2Pt", "space_group": "P-1", "property": "relaxed structure and formation energy", "method": {"name": "r²SCAN+rVV10", "program": "dft", "known_error": "On molecular and organic crystals with hydrogen in our tests, none with a Hubbard U, it put 14 formation energies 0.1 eV per atom below their measured enthalpies, and made volumes 5% too small, on average. Its competing phases and elements may have used any of our builds. Put on one zero, their energies agreed within 0.13 meV per atom in nine of ten, but about one magnetic run in fifty ended in another state."}, "notes": ["The values with spin–orbit coupling rest on a further run, with no atom moved. All the others leave it out.", "The hull is built from a list of measured and predicted phases of these elements, in the same method. Most of those were relaxed by a learned potential and then loosely by DFT, which in a few left the potential's cell as it was.", "In our tests the cohesive energies of 22 transition metals missed by 0.4 eV per atom on average, and a compound carries its elements' errors in proportion.", "The formation energy leaves out zero-point energy, which matters with so much hydrogen, and in our tests those of compounds rich in N–H bonds lay 0.06 to 0.19 eV per atom below their measured enthalpies.", "The cohesive energy is relative to free atoms, and not to free molecules.", "An organic compound can lie far above the hull and still keep, since its bonds change only over high barriers.", "The groups are judged by their atoms' distances, and leave out bonds to metals.", "A label such as N1 counts that element's sites, in the structure's order.", "The formation energy is relative to N₂ molecules, H₂ molecules, fcc Pt, graphite, O₂ molecules and Cl₂ molecules.", "Our list of phases has no other structure of this formula, so none was compared."], "caution": "Some of these results are doubtful; see the notes after them.", "structure": {"cell": {"a": 9.23, "b": 9.473, "c": 10.091, "alpha": 66.12, "beta": 67.99, "gamma": 82.48}, "sites": [["N", "2i", 0.155, 0.9501, 0.8223], ["N", "2i", 0.3025, 0.9574, 0.548], ["N", "2i", 0.435, 0.1656, 0.0209], ["N", "2i", 0.4471, 0.0569, 0.15], ["H", "2i", -0.0111, 0.5324, 0.3565], ["H", "2i", 0.0535, 0.0769, 0.3508], ["H", "2i", 0.1208, 0.7096, 0.6122], ["H", "2i", 0.1163, 0.548, 0.8981], ["H", "2i", 0.1642, 0.0341, 0.7167], ["H", "2i", 0.1587, 0.6918, 0.0494], ["H", "2i", 0.2119, 0.443, 0.0292], ["H", "2i", 0.2727, 0.5589, 0.2904], ["H", "2i", 0.3201, 0.5249, 0.8275], ["H", "2i", 0.3599, 0.6899, 0.9532], ["H", "2i", 0.3348, 0.2264, 0.0302], ["H", "2i", 0.4132, 0.707, 0.4464], ["H", "2i", 0.447, 0.3442, 0.2561], ["H", "2i", 0.4363, 0.1659, 0.7126], ["H", "2i", 0.4715, 0.1276, 0.9331], ["H", "2i", 0.4444, 0.2188, 0.52], ["Pt", "1a", 0, 0, 0], ["C", "2i", 0.0037, 0.3027, 0.3587], ["C", "2i", 0.0647, 0.4379, 0.3423], ["C", "2i", 0.1012, 0.1823, 0.3381], ["C", "2i", 0.2231, 0.5428, 0.9221], ["C", "2i", 0.2245, 0.4528, 0.3051], ["C", "2i", 0.2356, 0.8312, 0.813], ["C", "2i", 0.2461, 0.6879, 0.9432], ["C", "2i", 0.2617, 0.1965, 0.3013], ["C", "2i", 0.3225, 0.333, 0.2842], ["C", "2i", 0.3678, 0.0675, 0.2825], ["C", "2i", 0.3848, 0.9426, 0.4187], ["C", "2i", 0.4862, 0.8089, 0.4063], ["O", "2i", 0.3218, 0.8255, 0.6747], ["Cl", "2i", 0.1365, 0.234, 0.8909], ["Cl", "2i", 0.1434, 0.8941, 0.1646]], "relaxed_in": "r²SCAN+rVV10", "before_relaxation": {"source": "a measured one from the Crystallography Open Database", "space_group": "P-1", "cell": {"a": 9.403, "b": 9.541, "c": 10.034, "alpha": 67.4, "beta": 68.95, "gamma": 82.6}, "sites": [["N", "2i", 0.1492, 0.9461, 0.8235], ["N", "2i", 0.3018, 0.9564, 0.5495], ["N", "2i", 0.4379, 0.1689, 0.025], ["N", "2i", 0.4453, 0.0555, 0.1556], ["H", "2i", 0.0087, 0.5223, 0.3529], ["H", "2i", 0.0639, 0.0934, 0.3544], ["H", "2i", 0.094, 0.7034, 0.6143], ["H", "2i", 0.1299, 0.549, 0.8965], ["H", "2i", 0.151, 0.009, 0.743], ["H", "2i", 0.1616, 0.6888, 0.0384], ["H", "2i", 0.2236, 0.4565, 0.0082], ["H", "2i", 0.2706, 0.5433, 0.2935], ["H", "2i", 0.3114, 0.5384, 0.8284], ["H", "2i", 0.3418, 0.6883, 0.9539], ["H", "2i", 0.354, 0.217, 0.034], ["H", "2i", 0.4091, 0.7281, 0.4104], ["H", "2i", 0.4301, 0.3412, 0.2618], ["H", "2i", 0.444, 0.1642, 0.6939], ["H", "2i", 0.475, 0.137, 0.944], ["H", "2i", 0.4838, 0.2386, 0.5119], ["Pt", "1a", 0, 0, 0], ["C", "2i", 0.0128, 0.3057, 0.3601], ["C", "2i", 0.0734, 0.4396, 0.3413], ["C", "2i", 0.1066, 0.1845, 0.3419], ["C", "2i", 0.2252, 0.5454, 0.9165], ["C", "2i", 0.2286, 0.4521, 0.3055], ["C", "2i", 0.2295, 0.8303, 0.8135], ["C", "2i", 0.2416, 0.6888, 0.942], ["C", "2i", 0.2632, 0.1968, 0.3053], ["C", "2i", 0.3234, 0.3316, 0.2871], ["C", "2i", 0.3654, 0.0673, 0.2862], ["C", "2i", 0.3788, 0.9398, 0.4221], ["C", "2i", 0.4732, 0.8046, 0.4052], ["O", "2i", 0.3174, 0.8237, 0.6761], ["Cl", "2i", 0.1341, 0.2272, 0.8913], ["Cl", "2i", 0.1437, 0.8984, 0.161]]}}, "values": {"formation_energy_eV_per_atom": -0.117, "energy_above_hull_meV_per_atom": 295, "cohesive_energy_eV_per_atom": 4.56, "band_gap_eV": 1.97, "gap_is_direct": true, "least_direct_gap_eV": 1.97, "density_g_per_cm3": 1.78, "volume_Å3_per_atom": 10.53, "magnetic_order": "none", "formation_energy_with_spin_orbit_eV_per_atom": -0.118, "band_gap_with_spin_orbit_eV": 2.01, "least_direct_gap_with_spin_orbit_eV": 2.01, "covalent_groups_of_non_metals_per_formula_unit": {"C12H16N4O": 2}, "dimensions_of_bonding": 0, "is_polar": false, "nearest_neighbours_Å": {"N–H": 1.02, "H–C": 1.08, "N–C": 1.28, "C–O": 1.34, "C–C": 1.39, "N–Pt": 2.02, "Pt–Cl": 2.33}, "neighbours": {"N1": "1 H at 1.02 Å, 1 C at 1.28 Å and 1 Pt at 2.02 Å (C–N–Pt 134°)", "N2": "1 C at 1.30 Å and 1 O at 1.43 Å (C–N–O 110°)", "N3": "2 H at 1.02 Å (115° apart) and 1 N at 1.33 Å", "N4": "1 C at 1.30 Å and 1 N at 1.33 Å (C–N–N 120°)", "H1, H2, H3, H4, H6, H7, H8, H9, H10, H12, H13, H14 and H16": "1 C at 1.08 to 1.10 Å", "H5": "1 N at 1.02 Å, with 1 N to the side at 2.05 Å (N–H···N 109°)", "H11": "1 N at 1.02 Å, facing 1 Cl at 2.67 Å (N–H···Cl 125°)", "H15": "1 N at 1.02 Å, facing 1 N at 2.17 Å (N–H···N 150°)", "Pt": "2 N at 2.02 Å (180° apart) and 4 Cl (2 at 2.33 and 2 at 2.34 Å) [PtN₂Cl₄ octahedron, angles 84 to 96°]", "C1, C2, C3, C5 and C9": "1 H at 1.08 to 1.09 Å and 2 C at 1.39 to 1.40 Å (C–C–C 120 to 121°)", "C4 and C12": "3 H at 1.09 Å and 1 C at 1.49 to 1.53 Å", "C6": "1 N at 1.28 Å, 1 O at 1.34 Å and 1 C at 1.48 Å", "C7": "2 H at 1.08 and 1.10 Å (106° apart) and 2 C at 1.48 and 1.53 Å (C–C–C 112°)", "C8": "3 C (2 at 1.40 and 1 at 1.49 Å)", "C10 and C11": "1 N at 1.30 Å and 2 C at 1.45 to 1.49 Å", "O": "1 C at 1.34 Å and 1 N at 1.43 Å (C–O–N 113°)", "Cl1 and Cl2": "1 Pt at 2.33 to 2.34 Å"}, "lowest_mixture_of_other_formulas": [{"formula": "C", "share_of_atoms": 0.336}, {"formula": "NH4Cl", "space_group": "P-43m", "share_of_atoms": 0.282, "formation_energy_eV_per_atom": -0.706, "structure_is_from": "the Materials Project"}, {"formula": "NH3·H2O", "space_group": "Pbca", "share_of_atoms": 0.197, "formation_energy_eV_per_atom": -0.675}, {"formula": "Pt(NH3)4Cl2·4NH3", "space_group": "P2_1/c", "share_of_atoms": 0.164, "formation_energy_eV_per_atom": -0.471, "structure_is_from": "the Materials Project"}, {"formula": "CH4", "space_group": "I-43m", "share_of_atoms": 0.012, "formation_energy_eV_per_atom": -0.258, "structure_is_from": "the Materials Project"}, {"formula": "Pt", "share_of_atoms": 0.009}], "energy_above_that_mixture_meV_per_atom": 295}, "measured": ["The calculation began from the structure of COD 7014152 (Garnovskii et al., Dalton transactions, 2004, doi:10.1039/b402105c)."], "notes_on_the_results": {"notes": ["DFT reaches this structure both by itself and after a learned potential has taken the relaxation's first steps. No distortion of lower symmetry was looked for, except any that an order of spins or orbitals brings, so the crystal may be unstable against one.", "The strongest bonds, judged by their lengths, form separate PtC₂₄O₂N₈H₃₂Cl₄ groups, and the shortest contact between those is N–H at 2.17 Å. Between atoms other than H it is N–N at 3.09 Å.", "No moments survive from a start with parallel spins.", "The band gap is direct, at the zone-boundary point k = (0.5, 0.5, 0.5). The valence bands are as high at the zone-boundary point k = (0, 0.5, 0.5), to within 0.01 eV. The conduction bands are as low at the zone-boundary point k = (0.5, −0.5, 0), to within 0.01 eV. Here k is in the reciprocal axes of the conventional cell.", "In our tests on crystals of molecules, so narrow a gap in r²SCAN+rVV10 was typically 25 to 40% narrower than HSE06's."]}, "run_times": {"relaxation_and_ground_state": ["The learned potential PET-MAD, first guess at the structure, which DFT may not use (71 atoms): 33 s on 4 vCPUs (Intel Xeon).", "r²SCAN+rVV10 single point, 3 runs (71 atoms): from 9 s (12 k-points, spin-polarised) to 20 s (18 k-points, spin-polarised) on 16 vCPUs, summing to 46 s.", "r²SCAN+rVV10 relaxation, 4 runs (71 atoms): from 15 s (18 k-points, 2 steps) to 39 s (12 k-points, 16 steps) on 16 vCPUs (AMD EPYC), summing to 1.7 min.", "r²SCAN+rVV10 single point with band energies, 2 runs (71 atoms, 18 k-points): 21 s (bands at 55 k-points) and 22 s (bands at 70 k-points) on 16 vCPUs (AMD EPYC).", "r²SCAN+rVV10+SOC single point with band energies (71 atoms, 12 k-points, bands at 14 k-points): 30 s on 16 vCPUs (AMD EPYC).", "Together these used 61 vCPU-minutes."]}}